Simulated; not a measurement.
{"subject": "A step of wet etching: the Si–O bond of Si(OH)₂–O in the ring Si(OH)₂O(SiH₂O)₂, attacked in water by HF with H₃PO₄, with 3 further water molecules", "context": "The cluster is a free molecule that stands for one site of strained SiO₂, with no lattice to hold it. The etchant is met in hot phosphoric acid with a fluoride. Clusters and etchants are crossed systematically, so this needn't be a workable etch, and one step's rate isn't a film's etch rate.", "cluster_smiles": "O[Si:1]1(O)O[SiH2]O[SiH2][O:2]1", "etchant_smiles": "[FH:3].OP(O)(O)=O", "numbered_atoms": "1 is the centre, 2 leaves it, and 3 or an atom like it attacks. Protons on N, O, S and halogens are free to move, so the names are of the starting forms.", "total_charge": 0, "method": {"search": "A learned potential (OrbMol-v2), with a correction for the solvent that we fitted to DFT, searched at random for the complexes, intermediates and saddles, with protons passing directly or by way of the other molecules. It kept only paths on which the named etchant breaks the named bond, though a water may bind the centre too, and which leave the cluster's other bonds whole. So an attack by another of the molecules, on another bond or on a capping group may be faster. Most of that search ran on a quicker network that we taught to copy the potential, which then refined the lowest. All structures are closed shells, so no path by way of radicals, or of the solid's own electrons and holes, was searched.", "structures_and_vibrations": "B3LYP-D4 in PySCF, in a C-PCM continuum of water with SMD's radii (but at least 2 Å for metals), then converged the lowest candidates, followed each saddle downhill to both its ends by relaxations in short steps, and gave the vibrations, by differences of its forces. Its basis is def2-SVP on H to F, and def2-TZVP on heavier atoms without the main groups' f functions, with diffuse functions on N, chalcogens and halogens. Every structure, vibration and energy here is from DFT or beyond. ", "energies": "Final energies are single points by PySCF, in the def2-TZVPD basis with density fitting, in SMD's continuum of water at 25 °C, with SMD18's radii for Br and I and at least 2 Å for each metal. Elements past Kr have def2's scalar-relativistic core potentials, and there is no other relativity, no spin–orbit coupling and no counterpoise correction. The second continuum is C-PCM, with 1.2 times the van der Waals radii (1.32 Å for H, and at least 2.4 Å for metals) and no surface tensions. The values in a vacuum are on the same structures. There most ions with two or more negative charges don't bind their last electrons, which only the basis holds in. CCSD(T) is a composite estimate of its basis limit in a vacuum, with ωB97M-V's solvation energy added: Hartree–Fock in quadruple zeta, MP2's correlation extrapolated from triple and quadruple zeta (both by PySCF), and Psi4's DLPNO-CCSD(T) less its local MP2 in triple zeta, with its normal cut-offs, but for a tight one on pairs and looser ones on triples. The bases are jun-cc-pV(n+d)Z for H, B to F and Al to Cl, cc-pwCVnZ for the d block, and aug-cc-pwCVnZ less its highest diffuse shell for the heavier p block, with core potentials from Cu on. The d block's outer cores and the heavier p block's d shells are correlated, and other cores are frozen. On 14 small reactions of ours, the local approximation was 0.014 eV (0.6% of their mean size) from canonical CCSD(T) on average, and at most 0.04 eV (3%), and bound every complex a little too weakly.", "charges_and_bond_orders": "Charges, Wiberg's bond orders (both in intrinsic atomic orbitals) and frontier levels are ωB97M-V's in SMD. Atoms are numbered by their lines in that point's own structure, and angles are in degrees.", "free_energies": "A free energy adds to each method's energy the zero-point and thermal terms of a rigid rotor and harmonic oscillator, with Grimme's free-rotor entropy for soft modes, at 1 mol/L. Each state is the lowest arrangement that was found for it, with no symmetry number or entropy of conformers, so values are for one bond. Changes of conformer and of hydrogen bonds, the moves of protons away from an intermediate's centre or within the reactants' and products' complexes, and a metal's uptake of water are all taken to be fast.", "barriers_and_rates": "The barrier is the largest rise in free energy along the path, from the separate reactants, their complex, or any intermediate that is reached before that rise's top. B3LYP-D4, with estimated thermal terms, judges which minima off the path are so reached. But where such a minimum seemed deep enough to raise the barrier, and its way in lay within about 30 kJ/mol of that top, ωB97M-V at 25 °C settles it for all methods. Every method's barrier is along the path that is lowest by ωB97M-V, which needn't be its own lowest. Rates are Eyring's, with no tunnelling or recrossing. The continuum is that of pure water at 25 °C at every temperature, which is a rough stand-in for a hot or concentrated bath, and its own entropy is counted in the energy. Bringing molecules together costs a gas's entropy here, so a barrier from the separate reactants probably grows too fast with temperature, by roughly 15 kJ/mol in 100 K, and these rates give no reliable activation energy."}, "known_errors": "These calculations missed their check against measurements, in every method. On 31 measured rates of molecules in water, ωB97M-V's barriers are 13 kJ/mol (17%) off on average, which is over a hundredfold in rate. It orders 49 of 53 clearly different pairs of molecules' rates rightly, but its differences are about as far off as the measured ones are large. Against 19 etch rates of Si, Ge and their compounds, each taken as one site's barrier, it's 27 kJ/mol (30%) off, and orders only 16 of 21 clear pairs rightly, so it doesn't predict selectivities. Its 22 activation energies are 30 kJ/mol (51%) too low on average. No molecule tested an oxidation, fluoride's attack on Si, or any bond of Si or Ge but Si–O, and nothing tested HfO₂, ZrO₂, a low-k film or any III–V compound but AlN. For Si–O bonds, ωB97M-V's barriers are 13 kJ/mol (19%) too high on average for four methylsiloxanes with H₃O⁺ and OH⁻, but 30 (30%) too low against six etch rates of silica. In our own tests, three new searches in place of the one, with an earlier and less thorough way of following them up, moved 102 barriers by 4 kJ/mol (6%) on average, 13 of them by over 10, and by at most 26. Converging and vibrating the structures again in a triple-zeta basis on every atom moved 21 smaller cases' barriers by 1.2 kJ/mol (1.4%) on average, and by at most 4. The forces leave out the grid's response. Adding it, on a finer grid, moved 34 structures' free energies by 0.3 kJ/mol on average (0.4% of a typical barrier), and by at most 3.", "separate_reactants": {"about": "The zero of every level is the cluster alone at 1 mol/L, and the etchant together with its waters at 1 mol/L, each in the continuum. That leaves out the coming together of HF and H₃PO₄ from a dilute bath, whose free energy is +3 kJ/mol by ωB97M-V at 1 mol/L, from three waters round each.", "cluster": {"centre": "Si2", "centre's_charge": 1.96, "centre's_neighbours": [{"atoms": "Si2–O8", "group": "O(Si), which leaves", "length_ang": 1.639, "bond_order": 0.71, "charge": -1.02, "hydrogen_bonds_accepted": 0}, {"atoms": "Si2–O1", "group": "OH", "length_ang": 1.625, "bond_order": 0.77, "charge": -0.91, "hydrogen_bonds_accepted": 0, "angle_from_the_leaving_atom": 112}, {"atoms": "Si2–O3", "group": "OH", "length_ang": 1.625, "bond_order": 0.77, "charge": -0.91, "hydrogen_bonds_accepted": 0, "angle_from_the_leaving_atom": 112}, {"atoms": "Si2–O4", "group": "O(Si)", "length_ang": 1.639, "bond_order": 0.71, "charge": -1.02, "hydrogen_bonds_accepted": 0, "angle_from_the_leaving_atom": 106}], "highest_filled_eV": -10.869, "lowest_empty_eV": 0.649}, "etchant_with_its_waters": {"molecules": "H₃PO₄ + HF + 3 H₂O", "highest_filled_eV": -11.449}}, "mechanism": "associative: the centre takes a new group, and the bond breaks afterwards", "lowest_path_found": [{"point": "the reactants' complex", "molecules": "Si₃H₆O₅ + H₃PO₄ + F⁻ + H₃O⁺ + 2 H₂O", "free_energy_at_25_C_kJ_per_mol": {"PBE0-D3(BJ)": 21.2, "r²SCAN-D4": 19.8, "LC-ωPBE-D3(BJ)": 29.0, "ωB97M-V in C-PCM": 35.6}, "energy_without_thermal_terms_by_ωB97M-V_kJ_per_mol": -33.3, "centre": "Si2", "centre's_charge": 1.94, "centre's_neighbours": [{"atoms": "Si2–O8", "group": "O(Si), which leaves", "length_ang": 1.652, "bond_order": 0.68, "charge": -1.01, "hydrogen_bonds_accepted": 1}, {"atoms": "Si2–O1", "group": "OH", "length_ang": 1.629, "bond_order": 0.75, "charge": -0.89, "hydrogen_bonds_accepted": 1, "angle_from_the_leaving_atom": 106}, {"atoms": "Si2–O3", "group": "OH", "length_ang": 1.614, "bond_order": 0.81, "charge": -0.92, "hydrogen_bonds_accepted": 0, "angle_from_the_leaving_atom": 112}, {"atoms": "Si2–O4", "group": "O(Si)", "length_ang": 1.634, "bond_order": 0.72, "charge": -1.02, "hydrogen_bonds_accepted": 0, "angle_from_the_leaving_atom": 106}]}, {"point": "saddle 1", "what": "Between the two ends of its descents, Si2–F9 forms.", "unstable_mode_per_cm": "167i", "that_mode_mostly_changes": ["Si2–F9"], "free_energy_at_25_C_kJ_per_mol": {"ωB97M-V": 52.4, "PBE0-D3(BJ)": 52.7, "r²SCAN-D4": 45.9, "LC-ωPBE-D3(BJ)": 52.1, "ωB97M-V in C-PCM": 60.6}, "energy_without_thermal_terms_by_ωB97M-V_kJ_per_mol": -18.6, "centre": "Si2", "centre's_charge": 1.91, "centre's_neighbours": [{"atoms": "Si2–O8", "group": "O(Si), which leaves", "length_ang": 1.645, "bond_order": 0.69, "charge": -1.01, "hydrogen_bonds_accepted": 0}, {"atoms": "Si2–O1", "group": "OH", "length_ang": 1.664, "bond_order": 0.68, "charge": -0.85, "hydrogen_bonds_accepted": 1, "angle_from_the_leaving_atom": 116}, {"atoms": "Si2–O3", "group": "OH", "length_ang": 1.635, "bond_order": 0.77, "charge": -0.9, "hydrogen_bonds_accepted": 0, "angle_from_the_leaving_atom": 117}, {"atoms": "Si2–O4", "group": "O(Si)", "length_ang": 1.671, "bond_order": 0.65, "charge": -1.02, "hydrogen_bonds_accepted": 0, "angle_from_the_leaving_atom": 101}, {"atoms": "Si2–F9", "group": "F", "length_ang": 2.249, "bond_order": 0.2, "charge": -0.65, "hydrogen_bonds_accepted": 1, "angle_from_the_leaving_atom": 81}]}, {"point": "intermediate 1", "what": "an adduct", "molecules": "Si₃H₆O₅F⁻ + H₃PO₄ + H₃O⁺ + 2 H₂O", "free_energy_at_25_C_kJ_per_mol": {"ωB97M-V": 34.3, "PBE0-D3(BJ)": 31.4, "r²SCAN-D4": 24.3, "LC-ωPBE-D3(BJ)": 32.4, "ωB97M-V in C-PCM": 40.8}, "energy_without_thermal_terms_by_ωB97M-V_kJ_per_mol": -37.4, "centre": "Si2", "centre's_charge": 1.9, "centre's_neighbours": [{"atoms": "Si2–O8", "group": "O(Si), which leaves", "length_ang": 1.787, "bond_order": 0.51, "charge": -1.01, "hydrogen_bonds_accepted": 1}, {"atoms": "Si2–O1", "group": "OH", "length_ang": 1.691, "bond_order": 0.66, "charge": -0.85, "hydrogen_bonds_accepted": 1, "angle_from_the_leaving_atom": 88}, {"atoms": "Si2–O3", "group": "OH", "length_ang": 1.691, "bond_order": 0.66, "charge": -0.85, "hydrogen_bonds_accepted": 1, "angle_from_the_leaving_atom": 90}, {"atoms": "Si2–O4", "group": "O(Si)", "length_ang": 1.655, "bond_order": 0.69, "charge": -1.01, "hydrogen_bonds_accepted": 0, "angle_from_the_leaving_atom": 95}, {"atoms": "Si2–F9", "group": "F", "length_ang": 1.73, "bond_order": 0.48, "charge": -0.62, "hydrogen_bonds_accepted": 1, "angle_from_the_leaving_atom": 174}], "imaginary_modes_counted_as_real_per_cm": ["72i"]}, {"point": "saddle 2", "what": "Between the two ends of its descents, Si2–O8 breaks and H24 moves from O14 to O8.", "unstable_mode_per_cm": "499i", "that_mode_mostly_changes": ["O14–H24", "O8–H24"], "free_energy_at_25_C_kJ_per_mol": {"ωB97M-V": 43.6, "PBE0-D3(BJ)": 38.3, "r²SCAN-D4": 30.1, "LC-ωPBE-D3(BJ)": 41.1, "ωB97M-V in C-PCM": 48.6}, "energy_without_thermal_terms_by_ωB97M-V_kJ_per_mol": -20.9, "centre": "Si2", "centre's_charge": 1.92, "centre's_neighbours": [{"atoms": "Si2–O8", "group": "OH(Si), which leaves", "length_ang": 1.95, "bond_order": 0.37, "charge": -0.92, "hydrogen_bonds_accepted": 0}, {"atoms": "Si2–O1", "group": "OH", "length_ang": 1.667, "bond_order": 0.7, "charge": -0.86, "hydrogen_bonds_accepted": 1, "angle_from_the_leaving_atom": 85}, {"atoms": "Si2–O3", "group": "OH", "length_ang": 1.669, "bond_order": 0.69, "charge": -0.87, "hydrogen_bonds_accepted": 1, "angle_from_the_leaving_atom": 87}, {"atoms": "Si2–O4", "group": "O(Si)", "length_ang": 1.644, "bond_order": 0.69, "charge": -1.01, "hydrogen_bonds_accepted": 0, "angle_from_the_leaving_atom": 91}, {"atoms": "Si2–F9", "group": "F", "length_ang": 1.681, "bond_order": 0.53, "charge": -0.64, "hydrogen_bonds_accepted": 0, "angle_from_the_leaving_atom": 175}], "other_changing_bonds": [{"atoms": "O8–H24", "length_ang": 1.17, "bond_order": 0.44}, {"atoms": "O14–H24", "length_ang": 1.243, "bond_order": 0.38}]}, {"point": "the products' complex", "molecules": "Si₃H₇O₅F + H₃PO₄ + 3 H₂O", "free_energy_at_25_C_kJ_per_mol": {"ωB97M-V": -6.3, "PBE0-D3(BJ)": -13.1, "r²SCAN-D4": -16.3, "LC-ωPBE-D3(BJ)": -5.0, "ωB97M-V in C-PCM": -6.9}, "energy_without_thermal_terms_by_ωB97M-V_kJ_per_mol": -69.5, "centre": "Si2", "centre's_charge": 2.01, "centre's_neighbours": [{"atoms": "Si2–O8", "group": "OH(Si), which leaves", "length_ang": 4.617, "bond_order": 0, "charge": -0.88, "hydrogen_bonds_accepted": 1}, {"atoms": "Si2–O1", "group": "OH", "length_ang": 1.628, "bond_order": 0.75, "charge": -0.9, "hydrogen_bonds_accepted": 1}, {"atoms": "Si2–O3", "group": "OH", "length_ang": 1.612, "bond_order": 0.81, "charge": -0.93, "hydrogen_bonds_accepted": 0}, {"atoms": "Si2–O4", "group": "O(Si)", "length_ang": 1.611, "bond_order": 0.73, "charge": -1.02, "hydrogen_bonds_accepted": 0}, {"atoms": "Si2–F9", "group": "F", "length_ang": 1.607, "bond_order": 0.63, "charge": -0.58, "hydrogen_bonds_accepted": 0}]}], "barrier": {"at_25_C_kJ_per_mol": {"ωB97M-V": 52.4, "PBE0-D3(BJ)": 52.7, "r²SCAN-D4": 45.9, "LC-ωPBE-D3(BJ)": 52.1, "ωB97M-V in C-PCM": 60.6}, "range_over_the_methods_kJ_per_mol": 14.7, "that_range_as_percent_of_ωB97M-V's_barrier": 28, "by_ωB97M-V_it_runs": "from the separate reactants to saddle 1", "its_parts_by_ωB97M-V_kJ_per_mol": {"energy_in_a_vacuum": -37.2, "the_continuum": 18.6, "zero_point_energy": 11.9, "thermal_enthalpy": -3.2, "minus_T_times_entropy": 62.4}, "the_same_rise_by_the_structures'_B3LYP-D4_kJ_per_mol": 44.9}, "rates": [{"celsius": 25, "barrier_by_ωB97M-V_kJ_per_mol": 52.4, "log10_of_the_rate_per_second_with_1_mol_per_L_of_etchant_with_its_parts_together": {"ωB97M-V": 3.6, "PBE0-D3(BJ)": 3.6, "r²SCAN-D4": 4.7, "LC-ωPBE-D3(BJ)": 3.7, "ωB97M-V in C-PCM": 2.2}}, {"celsius": 80, "barrier_by_ωB97M-V_kJ_per_mol": 64.2, "log10_of_the_rate_per_second_with_1_mol_per_L_of_etchant_with_its_parts_together": {"ωB97M-V": 3.4, "PBE0-D3(BJ)": 3.3, "r²SCAN-D4": 4.3, "LC-ωPBE-D3(BJ)": 3.4, "ωB97M-V in C-PCM": 2.2}}, {"celsius": 160, "barrier_by_ωB97M-V_kJ_per_mol": 81.3, "log10_of_the_rate_per_second_with_1_mol_per_L_of_etchant_with_its_parts_together": {"ωB97M-V": 3.2, "PBE0-D3(BJ)": 3.1, "r²SCAN-D4": 3.9, "LC-ωPBE-D3(BJ)": 3.2, "ωB97M-V in C-PCM": 2.2}}], "net_reaction": {"about": "That bond's reaction with the neutral reagent, between separate molecules in the continuum with no explicit water, each at 1 mol/L but for water, which is pure. Against eight measured equilibria, ωB97M-V's net reactions are 28 kJ/mol (109%) too favourable for the four in which HF replaces a borate's OH, and 6 (47%) off on average for the rest. Against the NBS tables (Wagman et al., J. Phys. Chem. Ref. Data 11, Suppl. 2, 1982), ωB97M-V in SMD hydrates a lone HF 14 kJ/mol (43%) too weakly, and a water 4 kJ/mol (16%) too strongly, which by itself makes the side with HF too high.", "smiles": "F + O[Si]1(O)O[SiH2]O[SiH2]O1 >> O[SiH2]O[SiH2]O[Si](O)(O)F", "free_energy_at_25_C_kJ_per_mol": {"ωB97M-V": -20.4, "PBE0-D3(BJ)": -22.1, "r²SCAN-D4": -27.4, "LC-ωPBE-D3(BJ)": -17.2, "CCSD(T)": -19.2, "ωB97M-V in C-PCM": -19.3}, "energy_without_thermal_terms_by_ωB97M-V_kJ_per_mol": -56.4}, "other_saddles_or_held_points": {"about": "These are the structures' own B3LYP-D4 energies, with no thermal terms, above the reactants' complex. None is on the paths above.", "list": [{"between": ["intermediate 1", "an adduct"], "is_a_saddle": true, "energy_kJ_per_mol": 21.8, "changing_bonds_ang": ["O–H 1.15", "O–H 1.26"]}, {"between": ["the reactants' complex", "an adduct"], "is_a_saddle": true, "energy_kJ_per_mol": 60.0, "changing_bonds_ang": ["O–H 1.34", "Si–F 2.19", "F–H 1.26", "O–H 1.47", "O–H 1.05", "O–H 1.11", "O–H 1.10"]}]}, "starts_in_the_search": 10510, "series": ["Si(OH)₂ in a ring of O and SiH₂, in which what changes is the ring's size", "Si(OH)₂–O in the ring Si(OH)₂O(SiH₂O)₂ with each etchant"], "structures_ang": {"the separate cluster": ["O 1.630 1.634 1.408", "Si 0.317 0.715 1.139", "O -0.512 0.855 2.529", "O 0.708 -0.841 0.806", "Si 0.437 -1.855 -0.472", "O -0.431 -0.987 -1.577", "Si -1.015 0.557 -1.584", "O -0.547 1.238 -0.152", "H 2.289 1.741 0.706", "H -1.347 0.377 2.639", "H -0.353 -3.014 -0.019", "H 1.727 -2.257 -1.061", "H -0.416 1.307 -2.703", "H -2.487 0.531 -1.656"], "the reactants' complex": ["O -1.239 0.272 -0.590", "Si 0.065 0.919 -1.323", "O 0.834 1.993 -0.397", "O -0.322 1.649 -2.733", "Si -0.059 1.312 -4.327", "O 0.819 -0.087 -4.353", "Si 1.440 -1.057 -3.177", "O 1.033 -0.359 -1.723", "F -2.906 1.762 0.564", "O -0.643 -3.185 2.884", "P -0.773 -1.710 2.329", "O 0.632 -1.016 2.382", "O -1.155 -1.909 0.823", "O -1.758 -0.978 3.164", "O 0.635 1.774 2.277", "O 2.326 -1.458 0.554", "O -1.989 1.610 2.728", "H -1.931 0.877 -0.163", "H 0.789 1.935 0.594", "H -1.348 1.099 -5.010", "H 0.722 2.402 -4.939", "H 0.830 -2.395 -3.260", "H 2.909 -1.104 -3.281", "H -1.977 0.629 2.948", "H -0.018 -3.766 2.415", "H 1.317 -1.250 1.640", "H -1.186 -1.068 0.258", "H 0.783 0.819 2.454", "H 1.263 2.259 2.834", "H 2.457 -2.405 0.384", "H 1.928 -1.101 -0.268", "H -2.457 1.702 1.688", "H -1.021 1.836 2.621"], "saddle 1": ["O -1.429 -0.687 1.211", "Si -0.184 -1.761 1.467", "O -0.292 -2.784 2.738", "O -0.544 -2.806 0.214", "Si -0.065 -2.956 -1.340", "O 1.280 -1.986 -1.514", "Si 2.273 -1.468 -0.280", "O 1.321 -1.250 1.039", "F 0.167 -0.290 3.132", "O -1.456 0.450 -1.129", "P -0.465 1.665 -1.273", "O 0.752 1.512 -0.426", "O -1.265 2.989 -0.977", "O -0.195 1.788 -2.801", "O 0.624 1.831 2.112", "O -1.599 3.279 1.677", "O 1.129 -0.211 -3.732", "H -1.490 0.027 -0.215", "H -0.143 -2.354 3.594", "H -1.090 -2.475 -2.284", "H 0.302 -4.360 -1.608", "H 3.256 -2.531 0.015", "H 2.934 -0.223 -0.688", "H 0.317 0.994 -3.202", "H -1.521 -0.007 1.897", "H -1.609 4.197 1.996", "H -1.428 3.150 -0.001", "H 0.749 1.658 1.112", "H 0.436 0.885 2.598", "H -0.210 2.377 2.140", "H -2.432 2.889 1.989", "H 1.207 -0.871 -3.010", "H 0.668 -0.670 -4.451"], "intermediate 1": ["O 1.387 0.792 0.130", "Si 1.157 -0.558 1.124", "O 0.685 -2.047 0.477", "O 1.486 -0.439 2.741", "Si 0.788 -0.023 4.159", "O -0.651 0.707 3.806", "Si -1.383 0.857 2.333", "O -0.560 -0.084 1.273", "F 2.792 -1.027 0.809", "O -0.297 -0.526 -3.041", "P -1.145 0.370 -2.198", "O -2.286 0.978 -3.063", "O -0.372 1.588 -1.579", "O -1.831 -0.391 -1.002", "O -3.985 2.510 -1.869", "O 1.222 -2.313 -2.062", "O 3.641 -1.516 -1.757", "H 2.284 0.882 -0.226", "H -3.547 3.283 -1.477", "H 1.654 0.935 4.875", "H 0.538 -1.230 4.973", "H -2.777 0.377 2.424", "H -1.343 2.280 1.930", "H -1.373 -0.301 -0.105", "H -0.261 -2.232 0.579", "H 0.988 -2.308 -1.074", "H 0.341 1.334 -0.898", "H 2.195 -1.985 -2.083", "H -4.402 2.055 -1.119", "H -2.951 1.583 -2.579", "H 0.624 -1.588 -2.488", "H 3.515 -1.281 -0.812", "H 3.869 -0.684 -2.202"], "saddle 2": ["O 1.165 0.350 0.114", "Si 0.478 -0.624 1.279", "O -0.746 -1.705 0.932", "O 0.882 -0.364 2.851", "Si 0.534 0.431 4.231", "O -0.522 1.639 3.837", "Si -1.186 2.031 2.387", "O -0.909 0.744 1.373", "F 1.622 -1.836 1.064", "O -1.070 0.374 -3.045", "P -1.318 1.375 -1.953", "O -2.188 2.588 -2.504", "O 0.021 2.056 -1.460", "O -2.076 0.853 -0.736", "O 0.573 -1.540 -2.886", "O -0.387 -3.248 -1.268", "O 2.837 -0.735 -1.768", "H 1.873 -0.071 -0.426", "H -0.081 -0.737 -2.933", "H 1.766 1.025 4.784", "H -0.112 -0.478 5.197", "H -2.642 2.220 2.531", "H -0.533 3.247 1.860", "H -1.490 0.802 0.359", "H -1.650 -1.364 0.991", "H -1.244 -3.588 -1.568", "H 0.533 1.456 -0.822", "H -0.574 -2.744 -0.435", "H 1.445 -1.227 -2.495", "H -1.976 2.866 -3.412", "H 0.171 -2.244 -2.240", "H 3.450 -1.458 -1.557", "H 3.355 -0.095 -2.282"], "the products' complex": ["O 1.593 1.206 -1.538", "Si 2.761 1.116 -0.407", "O 2.386 1.856 0.975", "O 3.171 -0.432 -0.234", "Si 2.923 -2.051 -0.294", "O 1.827 -2.487 0.837", "Si 1.114 -2.275 2.297", "O -0.214 -1.306 2.163", "F 4.076 1.873 -0.937", "O -0.284 -0.635 -1.666", "P -1.615 -0.289 -0.912", "O -2.714 -0.498 -1.998", "O -1.876 -1.439 0.127", "O -1.601 1.070 -0.287", "O -0.185 3.093 -1.451", "O -5.182 -0.179 -1.316", "O -0.052 1.323 1.909", "H 0.993 2.021 -1.571", "H 1.484 1.699 1.373", "H 4.214 -2.703 -0.005", "H 2.393 -2.422 -1.618", "H 2.079 -1.658 3.232", "H 0.629 -3.591 2.750", "H -0.106 -0.310 2.182", "H 0.439 0.063 -1.641", "H -3.681 -0.371 -1.699", "H -1.266 -1.433 0.928", "H -0.838 2.454 -1.075", "H -0.546 3.360 -2.310", "H -5.510 -0.913 -0.771", "H -5.307 0.614 -0.768", "H -0.674 1.347 1.135", "H -0.432 1.898 2.591"]}, "run_times": ["search by a learned potential (OrbMol-v2) plus a model of solvation (33 atoms): 898 s on 32 vCPUs (AMD EPYC).", "convergence of saddles, with the descents to their ends, by B3LYP-D4 in C-PCM water, in PySCF, 4 runs (33 atoms): 874 to 2,796 s each on 16 vCPUs (AMD EPYC, Intel Xeon).", "relaxation of the lowest candidates by B3LYP-D4 in C-PCM water, in PySCF, 4 runs (33 atoms): 416 to 1,020 s each on 16 vCPUs (AMD EPYC, Intel Xeon).", "vibrations by B3LYP-D4 in C-PCM water, in PySCF, 5 runs (33 atoms): 1,274 to 1,673 s each on 32 vCPUs (AMD EPYC, Intel Xeon).", "def2-TZVPD single points in PySCF, in four functionals in SMD water, and in ωB97M-V also in C-PCM and a vacuum, 6 runs (33 atoms): 1,204 to 2,096 s each on 8 vCPUs (AMD EPYC, Intel Xeon).", "search by a learned potential (OrbMol-v2) plus a model of solvation, 3 runs (14 to 19 atoms): 96 to 689 s each on 16 vCPUs (Intel Xeon).", "relaxation of the lowest candidates by B3LYP-D4 in C-PCM water, in PySCF, 3 runs (14 to 19 atoms): 115 to 320 s each on 8 vCPUs (AMD EPYC, Intel Xeon).", "vibrations by B3LYP-D4 in C-PCM water, in PySCF, 3 runs (14 to 19 atoms): 156 to 299 s each on 16 vCPUs (AMD EPYC).", "search by a learned potential (OrbMol-v2) plus a model of solvation (2 atoms): 11 s on 4 vCPUs (AMD EPYC).", "relaxation of the lowest candidates by B3LYP-D4 in C-PCM water, in PySCF (2 atoms): 12 s on 4 vCPUs (AMD EPYC).", "vibrations by B3LYP-D4 in C-PCM water, in PySCF (2 atoms): 7 s on 4 vCPUs (AMD EPYC).", "def2-TZVPD single points in PySCF, in four functionals in SMD water, and in ωB97M-V also in C-PCM and a vacuum, 4 runs (2 to 19 atoms): 11 to 360 s each on 4 vCPUs (AMD EPYC)."]}